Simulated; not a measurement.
{"formula": "SrCuPuSe4", "space_group": "P2_1/m", "property": "magnetic ground state among collinear orders", "method": {"name": "r²SCAN", "program": "dft", "known_error": "On compounds of Ce, Yb and the actinides in our tests, it told rightly whether a magnet has a net moment or is an antiferromagnet in 29 of 41, and gave moments to 30 of 43 that have no magnetic order."}, "notes": ["The moments are spins alone, and a site's is that within a sphere whose radius is about 0.4 of its atom's shortest bond.", "A label such as Se1 counts that element's sites, in the structure's order.", "The values with spin–orbit coupling rest on a further run, with no atom moved and the spins started along c. All the others leave it out. A small change in an actinide's spin doesn't show that the coupling matters little.", "The polarisation is averaged over about 0.1 eV.", "A partly filled 5f shell has several states in r²SCAN, and a calculation can end in one that is up to 0.1 eV per atom above the lowest, with another gap and another ranking of the magnetic orders.", "The moments on plutonium are the spins alone, without the orbital moment, which opposes the spin and is usually as large or larger. The real moments on plutonium, and their order, may be quite different, or they may vanish. With five 5f electrons plutonium's real moment is about 1 μB at most, and with six it is zero, so a larger spin here doesn't mean a larger real moment.", "r²SCAN puts the filled 5f levels of plutonium too high and the empty ones too low, which can close a gap, and then makes its magnetic order and spin polarisation unreliable.", "r²SCAN can give a metal moments that are too large, or that the real one lacks, and can choose the wrong order."], "caution": "Some of these results are doubtful; see the notes after them.", "structure": {"cell": {"a": 7.135, "b": 5.778, "c": 8.722, "beta": 107.44}, "sites": [["Sr", "2e", 0.2328, 0.25, 0.435], ["Cu", "2e", 0.7581, 0.25, 0.8146], ["Pu", "2e", 0.2278, 0.25, 0.9355], ["Se", "2e", 0.9206, 0.25, 0.0937], ["Se", "2e", 0.9364, 0.25, 0.6272], ["Se", "4f", 0.4851, 0.5105, 0.7671]], "relaxed_in": "r²SCAN", "starting_structure": "a calculated one from the Alexandria database"}, "values": {"magnetic_order": "ferromagnetic", "kind_of_order_is_decided_in_this_method": false, "net_moment_μB_per_formula_unit": 4.4, "magnetisation_T": 0.3, "site_moments_μB": {"Cu": -0.1, "Pu": 4.58, "Se1": -0.09, "Se2": -0.06, "Se3": -0.05}, "spin_polarisation_at_fermi_level_percent": 79, "with_spin_orbit": {"sizes_of_spin_moments_μB": {"Pu": 4.3}, "net_spin_moment_μB_per_formula_unit": 4.07}, "without_it_on_the_same_k_points": {"sizes_of_spin_moments_μB": {"Pu": 4.54}, "net_spin_moment_μB_per_formula_unit": 4.2}, "list_of_orders_from_another_structure_or_filling": [{"order": "spins opposed in half of the Pu–Pu pairs at 4.70 Å, half at 4.73 Å, all at 5.79 Å, all at 7.14 Å and half at 7.86 Å", "energy_meV_per_magnetic_atom": -88}, {"order": "spins opposed in half of the Pu–Pu pairs at 4.70 Å, half at 4.73 Å, all at 5.79 Å, none at 7.14 Å and half at 7.86 Å", "energy_meV_per_magnetic_atom": -81}, {"order": "spins opposed in none of the Pu–Pu pairs at 4.70 Å, all at 4.73 Å, none at 5.79 Å, all at 7.14 Å and none at 7.86 Å", "energy_meV_per_magnetic_atom": -41}, {"order": "spins opposed in all of the Pu–Pu pairs at 4.70 Å, all at 4.73 Å, none at 5.79 Å, none at 7.14 Å and all at 7.86 Å", "energy_meV_per_magnetic_atom": -37}, {"order": "parallel spins", "energy_meV_per_magnetic_atom": 0}]}, "ground_state": {"method": "r²SCAN", "program": "dft", "energy_above_hull_meV_per_atom": 20}, "notes_on_the_results": {"notes": ["By their coarse meshes of k-points, the list's energies can be several meV off.", "The magnetic order is undecided, since an order that lay near or below parallel spins in rougher runs has no final run on this structure. The values are for the lowest that has one. The pairs that Se bridges at over 140° are Pu–Se–Pu at 5.78 Å (141°).", "This is the lowest state found from ten collinear starts. The list's distances and energies, per Pu, are from rougher runs with fewer k-points, on the structure to which parallel spins first relaxed. With the two compared states relaxed and with the full k-points, the best other state lies 16.9 meV per Pu higher. The list leaves out further states, from −35 up.", "Parallel spins gain 82 meV per Pu by a distortion that changes the crystal's symmetry, to which an opposed order led. Much of that gain may come from another filling of the f orbitals, and not from the atoms' moves.", "A distortion to a lower symmetry strains the crystal by up to 0.4% and shifts atoms by up to 0.07 Å, which is averaged out in the structure that is given. Before that averaging, Pu has 8 Se at 2.87 to 3.12 Å.", "Another order, which lay 41 meV per Pu below parallel spins in the rougher runs, has no final run on this state's structure. So their lead may be smaller.", "The list is from before parallel spins gained 82 meV per Pu, so its differences hold much of that gain, and aren't couplings of the spins."]}}